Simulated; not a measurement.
{"formula": "K2Lu(CO3)(PO4)", "space_group": "P2_1/m", "property": "effective masses", "method": {"name": "r²SCAN without spin–orbit coupling or phonons, as the bare bands' conductivity masses, averaged over each edge's carriers at 300 K", "program": "The DFT code and BoltzTraP2 26.3.1", "known_error": "We have no test on bands as narrow as its holes', whose masses depend strongly on the functional, and whose real carriers often hop as small polarons, while in our tests the electrons' masses of 12 semiconductors were 8% off HSE06's."}, "notes": ["A carrier's mass is the harmonic mean over directions.", "The distance to the next band is the least at one k-point, among the states within 0.1 eV of the edge.", "A density-of-states mass gives the effective density of states at 300 K, and can lie under the conductivity mass where a band isn't parabolic.", "r²SCAN puts lutetium's filled 4f level too high, so it may form the valence top here or mix into it, where a real crystal's doesn't.", "Coordinates of k are in the reciprocal axes of the conventional cell.", "The remaining notes are on the crystal's structure and ground state.", "The gap in r²SCAN is typically 20 to 30% too narrow, by our tests."], "structure": {"cell": {"a": 5.648, "b": 6.985, "c": 9.956, "beta": 89.86}, "sites": [["K", "4f", 0.2552, 0.0196, 0.219], ["Lu", "2e", 0.2075, 0.25, 0.6255], ["C", "2e", 0.2597, 0.25, 0.8937], ["P", "2e", 0.715, 0.25, 0.4343], ["O", "2e", 0.0513, 0.25, 0.838], ["O", "2e", 0.2927, 0.25, 0.0172], ["O", "2e", 0.436, 0.25, 0.8068], ["O", "2e", 0.4413, 0.25, 0.4504], ["O", "2e", 0.8307, 0.25, 0.5754], ["O", "4f", 0.2078, 0.5683, 0.6413]], "relaxed_in": "r²SCAN", "starting_structure": "a calculated one from the Materials Project"}, "values": {"electron_mass_mₑ": 0.6, "electron_masses_by_direction_mₑ": {"along a": 0.55, "along b": 0.61, "along c": 0.63}, "electron_density_of_states_mass_mₑ": 0.59, "effective_density_of_conduction_states_at_300_K_per_cm3": 1.1e+19, "conduction_bottom_at": "Γ", "distance_to_the_next_conduction_band_eV": 1.19, "hole_mass_mₑ": 36, "hole_masses_by_direction_mₑ": {"at 2° from [10−1]": 28, "along b": 43, "at 28° from a": 44}, "hole_density_of_states_mass_mₑ": 17, "effective_density_of_valence_states_at_300_K_per_cm3": 1.7e+21, "valence_top_at": "zone-boundary point k = (0.5, 0, 0)", "distance_to_the_next_valence_band_eV": 0.0}, "ground_state": {"method": "r²SCAN", "program": "dft", "energy_above_hull_meV_per_atom": 42, "magnetic_order": "none"}, "run_times": {"this_property": ["r²SCAN single point with band energies, 5 runs (24 atoms, 24 k-points): from 13 s (bands at 48 k-points) to 83 s (bands at 320 k-points) on 16 vCPUs, summing to 3.0 min.", "BoltzTraP2, band interpolation and Boltzmann transport (24 atoms, 3 bands, 317 irreducible k-points): 4 s on 4 vCPUs (AMD EPYC).", "Together these used 48 vCPU-minutes."]}}